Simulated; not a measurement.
{"formula": "Re3As7", "space_group": "Im-3m", "property": "optical response and colour of a metal", "method": {"name": "r²SCAN", "program": "dft", "known_error": "In our tests on 21 metals, its reflectance near 633 nm missed the measured one by 4 percentage points in the median, but by 19 to 28 in copper, TiN and AuAl₂, and in an earlier test by 38 in VN."}, "notes": ["The spectrum is that of independent particles, without local fields or spin–orbit coupling. The free electrons' damping isn't calculated, but taken as 0.1 eV. The transitions between bands are smeared by 0.1 eV, and their lifetimes, which would smooth peaks and dips, are left out.", "A reflectance is a flat surface's at normal incidence, and the colour is that of its mirror reflection in daylight. They and ε are means over polarisations. The film is free-standing and has that mean ε, and the sunlight is AM1.5G. The sphere is far smaller than the wavelength, and a value for a range is a mean over photon energy.", "The lowest plasmon is taken as the first energy at which ε₁ rises through zero with an ε₂ under 2, or under 5 if that zero is sharp. The strongest peak of energy loss can lie far higher. Over 8 eV ε₁ often grazes zero, so the plasmon can be many eV wide, and another zero could have counted. Its energy hasn't been tested against measurement."], "values": {"unscreened_plasma_energy_of_free_electrons_eV": 1.75, "lowest_plasmon_eV": 22.03, "interband_onset_eV": null, "reflectance_percent": {"450 nm": 55, "550 nm": 51, "633 nm": 51, "650 nm": 51}, "permittivity_at_633_nm": {"ε1": 32, "ε2": 14}, "interband_ε2": {"0.5 eV": 23, "0.75 eV": 15, "1 eV": 3.8, "1.25 eV": 3.1, "1.5 eV": 3.0, "2 eV": 15, "3 eV": 29, "5 eV": 22}, "colour_CIELAB": {"L*": 77, "a*": 0, "b*": -3, "C*": 3}, "sunlight_absorbed_by_an_opaque_piece_percent": 53, "daylight_through_a_10_nm_film_percent": 17, "absorption_of_a_small_sphere_in_water_um2_per_um3": {"400 to 700 nm": 4.7, "700 to 1350 nm": 1.2}, "mean_interband_ε2_from_800_to_2500_nm": 7.9}, "structure": {"cell": {"a": 8.794}, "sites": [["Re", "12e", 0.3407, 0, 0], ["As", "12d", 0.25, 0, 0.5], ["As", "16f", 0.1659, 0.1659, 0.1659]], "relaxed_in": "r²SCAN", "starting_structure": "a measured one from the Crystallography Open Database"}, "ground_state": {"method": "r²SCAN", "program": "dft", "energy_above_hull_meV_per_atom": 29, "magnetic_order": "none"}, "notes_on_the_results": {"notes": ["The mean ε₁ first rises through zero at 0.62 eV, but with an ε₂ of 19 that is too damped to count as a plasmon. The lowest zero that is sharp, or has little loss, is the plasmon at 22.03 eV.", "Up to 8 eV, the mean ε₂ of the transitions between bands has a local peak of 29 at 2.8 eV. It is already over 1 at 0.3 eV, the lowest energy that is looked at, so no onset is given. A clear window, in which it stays under 1 just above the plasmon, is looked for only where the plasmon lies under 5 eV.", "Between 0.5 and 5 eV, a small sphere of it in water absorbs with its most prominent peak at 0.84 eV, where its cross-section for each volume is 6.2 μm² per μm³ and ε is 3.2 + 9.7i. By 5 eV that cross-section has risen further, to 24. The sphere's plasmon needs ε₁ near −3.5 and a small ε₂."]}, "run_times": {"this_property": ["r²SCAN single point with independent-particle optics (20 atoms, 6×6×6 k-mesh, 282 bands, k·p interpolation between the k-points): 2.5 min on 4 vCPUs (AMD EPYC)."]}}